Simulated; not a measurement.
{"series": "Al(CH3CH(CH2)CH3)(CH2CHCH2)* → Al(CH2CHCH2)* + CH3CH(CH2)CH3* (CH3CH(CH2)CH3 is isobutyl, C4H9), on the clean faces of conductors", "what_changes": "the face", "about": "These values are gathered from the members' own records, and the series may have further members that aren't given here. A pair of members is compared in the methods that have both. The methods disagree on it if two put it in opposite orders, each by more than any stated margin, and it's otherwise too close to tell if one is within that margin. Signs are counted likewise. A percentage is null where the mean size is within the margin. Agreement between methods doesn't show that they're right.", "quantities": [{"quantity": "the reaction's energy, in eV", "methods_and_checks": ["Plane-wave PAW DFT. rev-vdW-DF2 made the structures and vibrations, from starts that learned potentials proposed, and r²SCAN+rVV10, optB88-vdW and RPBE are single points on those structures. optB88-vdW is close kin to rev-vdW-DF2, so their agreement shows little, and RPBE has no dispersion, so it binds large fragments too weakly. A star marks what is adsorbed. Each fragment is alone in its cell on a clean face, where a film that grows is crowded and rough. Energies are electronic, with no zero-point energy unless they say so. Against 9 binding energies of H, O and small molecules on Ru, Rh and Ir, derived from measurements, the mean absolute error was 0.33 eV (29% of the mean size) in rev-vdW-DF2, 0.49 (43%) in r²SCAN+rVV10, 0.33 (29%) in optB88-vdW and 0.29 (25%) in RPBE. In rev-vdW-DF2, all of them were too strong. RPBE's error is mostly that of NH₃ and two alkanes, which it binds too weakly or not at all. In rev-vdW-DF2, 7 differences between them of over 0.2 eV (0.61 on average) were 25% off, and 100% had the right sign. So rev-vdW-DF2 missed our pass mark (0.2 eV and 25%, with differences under 50% off and 85% right in sign). Trends between faces are barely tested. No measured case had a halogen, a precursor or a large ligand, or was on Mo or a compound. In all 26 whole reactions that were checked against tabulated enthalpies (of metal halides, carbonyls and RuO₄), all four methods put the way from the gaseous precursor to the film too far uphill, by a mean 1.6 to 1.9 eV a molecule (47% to 57% of the mean size). Their spread doesn't show this error, and how it's shared among the steps is unknown."], "members": [{"member": "CoAl(110)", "rev-vdW-DF2": 0.17, "r²SCAN+rVV10": 0.01, "optB88-vdW": 0.34, "RPBE": 0.55}, {"member": "IrAl(110)", "rev-vdW-DF2": 0.35, "r²SCAN+rVV10": 0.35, "optB88-vdW": 0.42, "RPBE": 0.51}, {"member": "NiAl(100)", "rev-vdW-DF2": -0.21, "r²SCAN+rVV10": -0.25, "optB88-vdW": -0.17, "RPBE": 0.06}, {"member": "NiAl(110)", "rev-vdW-DF2": 0.57, "r²SCAN+rVV10": 0.49, "optB88-vdW": 0.63, "RPBE": 0.49}, {"member": "Ni₂Al₃(10-11)", "rev-vdW-DF2": -0.2, "r²SCAN+rVV10": -0.12, "optB88-vdW": -0.22, "RPBE": -0.22}, {"member": "RhAl(110)", "rev-vdW-DF2": 0.47, "r²SCAN+rVV10": 0.46, "optB88-vdW": 0.5, "RPBE": 0.37}], "agreement": {"margin": 0.05, "all methods but RPBE": {"on_each_member's_sign": {"agree": 5, "disagree": 0, "too_close_to_tell": 1}, "on_each_pair's_order": {"agree": 13, "disagree": 0, "too_close_to_tell": 2}}, "all methods": {"on_each_member's_sign": {"agree": 4, "disagree": 1, "too_close_to_tell": 1}, "on_each_pair's_order": {"agree": 8, "disagree": 4, "too_close_to_tell": 3}}, "r²SCAN+rVV10 against rev-vdW-DF2": {"on_each_member's_sign": {"agree": 5, "disagree": 0, "too_close_to_tell": 1}, "on_each_pair's_order": {"agree": 13, "disagree": 0, "too_close_to_tell": 2}, "mean_difference": -0.035, "mean_absolute_difference_as_percent_of_the_mean_size": 18.8, "mean_absolute_difference_in_changes_between_members_as_percent_of_their_mean_size": 24.1}, "optB88-vdW against rev-vdW-DF2": {"on_each_member's_sign": {"agree": 6, "disagree": 0}, "on_each_pair's_order": {"agree": 14, "disagree": 0, "too_close_to_tell": 1}, "mean_difference": 0.0583, "mean_absolute_difference_as_percent_of_the_mean_size": 19.8, "mean_absolute_difference_in_changes_between_members_as_percent_of_their_mean_size": 17.9}, "RPBE against rev-vdW-DF2": {"on_each_member's_sign": {"agree": 5, "disagree": 1}, "on_each_pair's_order": {"agree": 9, "disagree": 3, "too_close_to_tell": 3}, "mean_difference": 0.102, "mean_absolute_difference_as_percent_of_the_mean_size": 51.3, "mean_absolute_difference_in_changes_between_members_as_percent_of_their_mean_size": 59.6}}}, {"quantity": "the barrier, as the rise from the reactants to the highest of them, the top and the products, in eV", "methods_and_checks": ["Plane-wave PAW DFT. rev-vdW-DF2 made the structures and vibrations, from starts that learned potentials proposed, and r²SCAN+rVV10, optB88-vdW and RPBE are single points on those structures. optB88-vdW is close kin to rev-vdW-DF2, so their agreement shows little, and RPBE has no dispersion, so it binds large fragments too weakly. A star marks what is adsorbed. Each fragment is alone in its cell on a clean face, where a film that grows is crowded and rough. Energies are electronic, with no zero-point energy unless they say so. Against 15 barriers of small molecules on Ru, Rh, Ir and NiAl, derived from measurements (three are those of functionals that match molecular beams, one of them RPBE), the mean absolute error was 0.41 eV (46% of the mean size) in rev-vdW-DF2, 0.50 (55%) in r²SCAN+rVV10, 0.35 (39%) in optB88-vdW and 0.16 (18%) in RPBE. On average rev-vdW-DF2 put the 7 from the gas 0.56 eV (77%) too low, the 5 splittings on the surface 0.29 eV (31%) too low and the 3 recombinations 0.28 eV (22%) too high. In rev-vdW-DF2, 29 differences between them of over 0.2 eV (0.87 on average) were 58% off, and 86% had the right sign. So rev-vdW-DF2 missed our pass mark (0.2 eV and 25%, with differences under 50% off and 85% right in sign). RPBE met it. Trends between faces are barely tested. No measured case had a halogen, a precursor or a large ligand, or was on Mo or a silicide. In all 26 whole reactions that were checked against tabulated enthalpies (of metal halides, carbonyls and RuO₄), all four methods put the way from the gaseous precursor to the film too far uphill, by a mean 1.6 to 1.9 eV a molecule (47% to 57% of the mean size). Their spread doesn't show this error, and how it's shared among the steps is unknown."], "members": [{"member": "CoAl(110)", "rev-vdW-DF2": 1.08, "r²SCAN+rVV10": 1.0, "optB88-vdW": 1.17, "RPBE": 1.51}, {"member": "IrAl(110)", "rev-vdW-DF2": 0.91, "r²SCAN+rVV10": 1.0, "optB88-vdW": 0.93, "RPBE": 1.14}, {"member": "NiAl(100)", "rev-vdW-DF2": 1.01, "r²SCAN+rVV10": 1.04, "optB88-vdW": 1.04, "RPBE": 1.39}, {"member": "NiAl(110)", "rev-vdW-DF2": 0.66, "r²SCAN+rVV10": 0.62, "optB88-vdW": 0.69, "RPBE": 0.83}, {"member": "Ni₂Al₃(10-11)", "rev-vdW-DF2": 0.7, "r²SCAN+rVV10": 0.87, "optB88-vdW": 0.66, "RPBE": 0.82}, {"member": "RhAl(110)", "rev-vdW-DF2": 0.85, "r²SCAN+rVV10": 0.83, "optB88-vdW": 0.84, "RPBE": 0.95}], "agreement": {"margin": 0.05, "all methods but RPBE": {"on_each_member's_sign": {"agree": 6, "disagree": 0}, "on_each_pair's_order": {"agree": 10, "disagree": 0, "too_close_to_tell": 5}}, "all methods": {"on_each_member's_sign": {"agree": 6, "disagree": 0}, "on_each_pair's_order": {"agree": 10, "disagree": 0, "too_close_to_tell": 5}}, "r²SCAN+rVV10 against rev-vdW-DF2": {"on_each_member's_sign": {"agree": 6, "disagree": 0}, "on_each_pair's_order": {"agree": 10, "disagree": 0, "too_close_to_tell": 5}, "mean_difference": 0.025, "mean_absolute_difference_as_percent_of_the_mean_size": 8.3, "mean_absolute_difference_in_changes_between_members_as_percent_of_their_mean_size": 54.7}, "optB88-vdW against rev-vdW-DF2": {"on_each_member's_sign": {"agree": 6, "disagree": 0}, "on_each_pair's_order": {"agree": 14, "disagree": 0, "too_close_to_tell": 1}, "mean_difference": 0.02, "mean_absolute_difference_as_percent_of_the_mean_size": 4.2, "mean_absolute_difference_in_changes_between_members_as_percent_of_their_mean_size": 25.2}, "RPBE against rev-vdW-DF2": {"on_each_member's_sign": {"agree": 6, "disagree": 0}, "on_each_pair's_order": {"agree": 14, "disagree": 0, "too_close_to_tell": 1}, "mean_difference": 0.238, "mean_absolute_difference_as_percent_of_the_mean_size": 27.4, "mean_absolute_difference_in_changes_between_members_as_percent_of_their_mean_size": 80.6}}}]}